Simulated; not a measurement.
{"formula": "Cd8Te7Se", "space_group": "F-43m", "property": "point defect", "of": {"defect": "Se on Te's site", "site": ["Te", "4a", 0, 0, 0]}, "method": {"name": "r²SCAN+rVV10 supercell at one k-point, searched from several starting structures in PBEsol, corrected for its size, and set against HSE06's band edges, with the energies of the states that are stable or nearly so from a larger supercell of 128 atoms", "program": "VASP 6.6.1, with our DFT code for the band edges and the permittivity, and pydefect 0.10.1 for the correction", "known_error": "This sort of defect wasn't checked systematically, but donors' levels deeper than 0.1 eV were 0.4 eV from measured ones on average, and anion vacancies' 0.6 eV; formation energies were 0.5 eV off for Schottky and Frenkel pairs, nearly all in halides, and a like calculation of neutral oxygen vacancies was 0.8 eV off; those tests had no larger supercell."}, "notes": ["An electron that might trap itself beside it wasn't sought. Only the nearest neighbours are listed, so longer bonds may be left out. An element's sites are numbered in the order in which the structure lists them.", "The remaining notes are on the crystal's structure and ground state.", "Without spin–orbit coupling, a narrow gap in r²SCAN+rVV10 of a compound of Sb, Te, Hg or Tl can be too wide as well as too narrow.", "With spin–orbit coupling a gap in r²SCAN+rVV10 is usually too narrow, so it needn't be nearer the real one than the gap without."], "caution": "Some of these results are doubtful; see the notes after them.", "values": {"host_band_gap_eV": 1.4, "stable_charges": [0], "transition_levels": [], "formation_energy_with_fermi_level_at_valence_band_top_eV": {"0": 0.01}, "formation_energy_with_fermi_level_in_mid_gap_eV": 0.01, "growth_for_these_energies": {"favours_the_defect": "most", "chemical_potentials_from_elements_at_0_K_eV": {"Se": -0.42, "Te": 0.0}, "in_equilibrium_with": ["the phases into which the crystal would decompose, in its place", "solid CdSe from the Materials Project"]}}, "structure": {"cell": {"a": 12.931}, "sites": [["Cd", "16e", 0.1254, 0.1254, 0.1254], ["Cd", "16e", 0.6201, 0.6201, 0.6201], ["Te", "4a", 0, 0, 0], ["Te", "24g", 0.5011, 0.25, 0.25], ["Se", "4b", 0.5, 0.5, 0.5]], "relaxed_in": "r²SCAN+rVV10", "starting_structure": "an ordered model of a disordered alloy, made by putting other elements into a structure from the Materials Project or the Crystallography Open Database and relaxing it with the learned potential PET-OMat"}, "ground_state": {"method": "r²SCAN+rVV10", "program": "our DFT code", "energy_above_hull_meV_per_atom": 7, "magnetic_order": "none"}, "notes_on_the_results": {"notes": ["Charges from +2 to −2 were calculated, in a supercell of 64 atoms whose images lie 12.9 Å apart. There, at one mean-value k-point, away from Γ, VASP relaxed 34 defect structures with PBEsol, and then, with r²SCAN+rVV10, the best at each charge that the defect held. A relaxation stops, often at its first step in the second functional, once it is predicted to gain under 4 meV more in the first or 8 meV in the second, and that gain is counted. One that runs out of steps may have up to 50 meV left. The size correction (after Kumagai and Oba) uses a static permittivity of 10.5. Each of two sites of Te had its own search through the charges. The numbers here are for the site Te1, on which the defect costs least in r²SCAN+rVV10, to within 0.1 eV, in mid-gap.", "Aligned by the mean electrostatic potential, HSE06's valence-band top lies 0.22 eV below r²SCAN+rVV10's, and its conduction-band bottom 0.21 eV above r²SCAN+rVV10's, whose gap is 0.97 eV with the supercell's settings. These values leave out spin–orbit coupling, which narrows the ground state's gap by 0.25 eV. Unless it is said below, a deep level stays put while those edges move, so its depth changes by that edge's shift.", "With r²SCAN+rVV10, VASP also relaxed the states that are stable or nearly so in a larger supercell, of 128 atoms whose images lie 18.3 Å apart, and corrected them likewise. That changed their energies by 0.00 eV at 0. The results include those changes, while the structures and any other state's energy are the first cell's. Counting from the valence-band top, the first cell alone gave no level in the gap.", "The defect is neutral at every Fermi level, with no level in the gap.", "At a charge of 0, it has 4 Cd at 2.68 Å, where Te had 4 Cd at 2.81 Å.", "These energies put the crystal 7 meV per atom above its competing phases of other formulas, which is within the functional's error, so it is taken as level with them, which narrows the chemical potentials' range or fixes them.", "The levels on the other site are only for information, and are from r²SCAN+rVV10's energies in the first supercell, counted from HSE06's valence-band top. On Te2 it costs 0.04 eV more in mid-gap, and has no level in the gap.", "With the Fermi level at the valence-band top, the formation energy is 1.41 eV at a charge of +2. By these runs that charge is never stable, and in a larger cell the defect may not keep it.", "The remaining notes are on the crystal's structure and ground state.", "The ground state's band edges weren't searched for again with spin–orbit coupling, so its gap with that may be too wide."]}, "run_times": {"this_property": ["Our DFT code, r²SCAN single point, 2 runs (16 atoms): 13 s (16 k-points) and 24 s (4×4×4 k-mesh) on 4 vCPUs (AMD EPYC).", "Our DFT code, r²SCAN single point with band energies, 3 runs (16 atoms): from 15 s (16 k-points, bands at 2 k-points) to 37 s (16 k-points, bands at 22 k-points) on 4 vCPUs (AMD EPYC), summing to 67 s.", "Our DFT code, HSE06 single point with band energies (16 atoms, 3×3×3 k-mesh, bands at 1 k-point): 1.8 min on 16 vCPUs (AMD EPYC).", "Our DFT code, r²SCAN DFPT Γ-point phonons, permittivity and Born charges with their ground state (16 atoms, 4×4×4 k-mesh, 6×6×6 k-mesh for the density and further k-points of its own for the field's response): 3.1 min on 16 vCPUs (AMD EPYC).", "pydefect, finite-size charge corrections, 32 runs: 2 to 4 s each on 4 vCPUs, summing to 78 s.", "Its runs, timed or not, include those on the perfect crystal, and any on an element, but not those behind its hull of competing phases."]}}